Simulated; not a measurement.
{"material": "amorphous Al₂O₃ on Ge", "family": "amorphous oxides melted in DFT on cubic channels", "design": {"channel": "Ge", "host": "Al", "guest": null, "share": 0.1, "nitrogen": 0}, "what": "one periodic stack of amorphous Al₂O₃ and Ge(001), with two interfaces", "formula": "Al60Ge88O106", "method": "A stack is periodic, with two abrupt interfaces on Ge(001), and has no native oxide, interlayer, hydrogen or fixed charge. The insulator has just enough extra anions to take the electrons of the faces' cut bonds. The insulator was first melted and quenched between the faces by the learned potential PET-MAD. It was melted again by Langevin dynamics in r²SCAN (420 eV, Γ point, steps of 3 fs, every mass set to 25 u), for 3.6 ps at 4500 K, and cooled over 8.1 ps. The channel was held as the potential had left it, and its outer three planes were freed below 1100 K. Then r²SCAN relaxed it for up to about eight steps at one k-point, with the channel's inner planes held, and lined up the two sides by the potentials at their atoms. The insulator's edges are medians over 6 cells of the glass alone, which PET-MAD quenched and r²SCAN relaxed. They are from PBE0 with 1/ε∞ of exact exchange, in one snapshot of PET-MAD's zero-point and 300 K vibrations. The channel's edges are HSE06's at r²SCAN's lattice, with the valence edge raised as spin–orbit coupling raises r²SCAN's. The code is our DFT code, but for the channel's lattice and spin–orbit shift and the glass's ε∞, which are VASP's.", "check_against_measurements": {"summary": "This method failed its check, on eight pairs whose measured values were already known, all by internal photoemission in one group. The insulator's conduction edge over the channel's valence edge was 0.46 eV off about its mean miss (root mean square), where 0.35 was asked. The same stacks gave about 0.6 without the DFT melt, and one value for every pair would give 0.22. The edge lay 0.4 eV too low on silicon, on average, with ZrO₂'s 0.9 eV too low, and 0.4 eV too high on Ge and GaAs. Barriers for holes weren't scored. The channel's gap, which the barrier for electrons subtracts, is unchecked, as are the density, the permittivity and the bonds.", "properties": {}}, "caveats": ["The channel's faces keep much of the shape that the potential gave them. In trials, about three quarters of silicon's bonds to the insulator outlasted the DFT melt, and a third of Ge's and GaAs's. A silica-rich glass may melt only in part, as half or more of a silica layer's bonds outlasted it too.", "A stack has a gap if r²SCAN gives it over 0.3 eV at its one k-point. The others are averaged in, and the mean is unsound if they are the majority.", "By our own rule, a cell is partly crystallised if its cations' strongest Bragg peak is over half a perfect crystal's. Glassy ones have 0.15 to 0.4 of it, and some lie between.", "The hybrid's gaps of these glasses can miss those of real films by about 2 eV either way. Silica's is 9.9 eV against a measured 8.9 (Afanas'ev and Stesmans, 2000)."], "against_photoemission": "In this design's mean, the insulator's conduction edge over the channel's valence edge is 0.40 eV above one group's measured value, and the barrier for holes is 0.80 eV above what follows from that group's gap of the insulator. Without the DFT melt, the insulator's conduction edge over the channel's valence edge is 0.47 eV above one group's measured value, and the barrier for holes is 0.73 eV above what follows from that group's gap of the insulator.", "this_stack": {"electron_barrier_ev": 2.513, "hole_barrier_ev": 4.119, "r2scan_gap_at_one_k_point_ev": 0.474}, "mean_of_all_stacks": {"electron_barrier_ev": 2.633, "hole_barrier_ev": 3.999, "percent_with_a_gap": 80.0}, "partly_crystallised": false, "strongest_bragg_peak_of_the_cations": 0.178, "mean_atom_of_the_channel_faces": {"bonds_to_insulator_anions": 2.062, "bonds_to_insulator_cations": 0.125, "bonds_along_the_face": 0.0, "share_with_under_four_bonds": 0.062}, "largest_force_left_ev_angstrom": 0.058, "without_the_dft_melt": {"electron_barrier_ev": 2.143, "hole_barrier_ev": 4.489}, "share_of_face_bonds_that_outlasted_the_dft_melt": 0.29, "share_of_insulator_bonds_that_outlasted_it": 0.14, "oxygen_oxygen_bonds": 0, "structure_from_learned_potential": {"lattice_angstrom": [[11.361, 0.0, 0.0], [0.0, 11.361, 0.0], [0.0, 0.0, 31.164]], "sites_fractional": [["Ge", 0.0001, 0.9994, 0.458], ["Ge", 0.2158, 0.2356, 0.4638], ["Ge", 0.021, 0.5162, 0.4525], ["Ge", 0.2415, 0.7247, 0.4479], ["Ge", 0.5154, 0.0222, 0.4641], ["Ge", 0.7344, 0.2467, 0.4525], ["Ge", 0.5279, 0.5458, 0.4507], ["Ge", 0.7372, 0.7475, 0.4489], ["Ge", 0.1237, 0.3689, 0.4106], ["Ge", 0.3673, 0.1291, 0.4184], ["Ge", 0.1271, 0.877, 0.4112], ["Ge", 0.3812, 0.6267, 0.402], ["Ge", 0.6215, 0.3853, 0.4095], ["Ge", 0.8677, 0.1191, 0.4115], ["Ge", 0.617, 0.8855, 0.4103], ["Ge", 0.874, 0.6239, 0.409], ["Ge", 0.9963, 0.2467, 0.366], ["Ge", 0.2532, 0.0035, 0.3673], ["Ge", 0.0008, 0.752, 0.3654], ["Ge", 0.2495, 0.4937, 0.3639], ["Ge", 0.4945, 0.2503, 0.368], ["Ge", 0.7479, 0.9984, 0.3643], ["Ge", 0.5018, 0.7588, 0.3622], ["Ge", 0.7518, 0.4998, 0.3639], ["Ge", 0.125, 0.125, 0.319], ["Ge", 0.375, 0.375, 0.319], ["Ge", 0.125, 0.625, 0.319], ["Ge", 0.375, 0.875, 0.319], ["Ge", 0.625, 0.125, 0.319], ["Ge", 0.875, 0.375, 0.319], ["Ge", 0.625, 0.625, 0.319], ["Ge", 0.875, 0.875, 0.319], ["Ge", 0.0, 0.0, 0.2734], ["Ge", 0.25, 0.25, 0.2734], ["Ge", 0.0, 0.5, 0.2734], ["Ge", 0.25, 0.75, 0.2734], ["Ge", 0.5, 0.0, 0.2734], ["Ge", 0.75, 0.25, 0.2734], ["Ge", 0.5, 0.5, 0.2734], ["Ge", 0.75, 0.75, 0.2734], ["Ge", 0.125, 0.375, 0.2278], ["Ge", 0.375, 0.125, 0.2278], ["Ge", 0.125, 0.875, 0.2278], ["Ge", 0.375, 0.625, 0.2278], ["Ge", 0.625, 0.375, 0.2278], ["Ge", 0.875, 0.125, 0.2278], ["Ge", 0.625, 0.875, 0.2278], ["Ge", 0.875, 0.625, 0.2278], ["Ge", 0.0, 0.25, 0.1823], ["Ge", 0.25, 0.0, 0.1823], ["Ge", 0.0, 0.75, 0.1823], ["Ge", 0.25, 0.5, 0.1823], ["Ge", 0.5, 0.25, 0.1823], ["Ge", 0.75, 0.0, 0.1823], ["Ge", 0.5, 0.75, 0.1823], ["Ge", 0.75, 0.5, 0.1823], ["Ge", 0.125, 0.125, 0.1367], ["Ge", 0.375, 0.375, 0.1367], ["Ge", 0.125, 0.625, 0.1367], ["Ge", 0.375, 0.875, 0.1367], ["Ge", 0.625, 0.125, 0.1367], ["Ge", 0.875, 0.375, 0.1367], ["Ge", 0.625, 0.625, 0.1367], ["Ge", 0.875, 0.875, 0.1367], ["Ge", 0.999, 0.9999, 0.0938], ["Ge", 0.2557, 0.2506, 0.088], ["Ge", 0.0001, 0.4982, 0.0897], ["Ge", 0.255, 0.7506, 0.0925], ["Ge", 0.5019, 0.0017, 0.0886], ["Ge", 0.7499, 0.2573, 0.0897], ["Ge", 0.5107, 0.4924, 0.0893], ["Ge", 0.7528, 0.7563, 0.0883], ["Ge", 0.1294, 0.3799, 0.0428], ["Ge", 0.3876, 0.1293, 0.0397], ["Ge", 0.1335, 0.8864, 0.0516], ["Ge", 0.3923, 0.6343, 0.0495], ["Ge", 0.628, 0.3678, 0.0361], ["Ge", 0.887, 0.1327, 0.0497], ["Ge", 0.6374, 0.8925, 0.0407], ["Ge", 0.8843, 0.6312, 0.0431], ["Ge", 0.0302, 0.2212, 0.0005], ["Ge", 0.2391, 0.0093, 0.0001], ["Ge", 0.0413, 0.7436, 0.0043], ["Ge", 0.2526, 0.5285, 0.0062], ["Ge", 0.5348, 0.1987, 0.981], ["Ge", 0.772, 0.0285, 0.9961], ["Ge", 0.5243, 0.7464, 0.0003], ["Ge", 0.7413, 0.5383, 0.9946], ["O", 0.9503, 0.6018, 0.7818], ["O", 0.2497, 0.4091, 0.8763], ["O", 0.9261, 0.3747, 0.6443], ["O", 0.7722, 0.1258, 0.6391], ["O", 0.52, 0.865, 0.7224], ["O", 0.0453, 0.7981, 0.9495], ["Al", 0.9102, 0.5304, 0.6379], ["Al", 0.555, 0.3528, 0.8997], ["Al", 0.8497, 0.4506, 0.9021], ["Al", 0.3846, 0.8998, 0.7426], ["O", 0.1546, 0.3472, 0.5964], ["O", 0.633, 0.6718, 0.7043], ["O", 0.2093, 0.843, 0.8814], ["Al", 0.9761, 0.5515, 0.5491], ["Al", 0.3829, 0.5866, 0.7758], ["O", 0.5727, 0.4518, 0.7179], ["Al", 0.2906, 0.2535, 0.8634], ["O", 0.2517, 0.9373, 0.5097], ["Al", 0.1146, 0.5987, 0.7875], ["Al", 0.0481, 0.3274, 0.7759], ["Al", 0.513, 0.5764, 0.6924], ["Al", 0.7053, 0.8898, 0.602], ["Al", 0.6419, 0.7974, 0.7425], ["O", 0.805, 0.5537, 0.8609], ["Al", 0.8838, 0.2154, 0.8233], ["O", 0.2569, 0.2985, 0.5118], ["O", 0.9919, 0.4212, 0.8878], ["Al", 0.0939, 0.2028, 0.7077], ["O", 0.7592, 0.1387, 0.8016], ["O", 0.8568, 0.7978, 0.8934], ["O", 0.2719, 0.6655, 0.7993], ["O", 0.1417, 0.6065, 0.7316], ["O", 0.6161, 0.3466, 0.8106], ["Al", 0.727, 0.1268, 0.6919], ["O", 0.7115, 0.1795, 0.5649], ["Al", 0.8528, 0.5074, 0.811], ["Al", 0.1922, 0.0012, 0.8724], ["O", 0.572, 0.1365, 0.6785], ["O", 0.4006, 0.44, 0.5691], ["Al", 0.1376, 0.0222, 0.5275], ["O", 0.9708, 0.289, 0.7257], ["O", 0.6292, 0.3648, 0.5458], ["Al", 0.4717, 0.0074, 0.5693], ["O", 0.5309, 0.5993, 0.7991], ["Al", 0.2552, 0.3853, 0.5588], ["O", 0.8952, 0.361, 0.8041], ["Al", 0.5184, 0.6664, 0.5994], ["O", 0.9331, 0.9625, 0.7923], ["O", 0.1806, 0.7796, 0.5744], ["O", 0.5978, 0.0017, 0.6027], ["O", 0.31, 0.221, 0.8064], ["O", 0.5003, 0.9638, 0.5156], ["Al", 0.794, 0.3328, 0.5495], ["Al", 0.2545, 0.7111, 0.8553], ["Al", 0.7623, 0.6333, 0.5682], ["O", 0.997, 0.9485, 0.5135], ["O", 0.4694, 0.7922, 0.9512], ["O", 0.0417, 0.0014, 0.8971], ["O", 0.5456, 0.9431, 0.8754], ["O", 0.8158, 0.3, 0.4949], ["Al", 0.546, 0.434, 0.5899], ["Al", 0.5716, 0.3135, 0.6903], ["O", 0.2165, 0.5444, 0.5526], ["O", 0.3365, 0.1336, 0.6482], ["O", 0.9063, 0.6875, 0.5415], ["O", 0.3888, 0.6306, 0.7202], ["O", 0.7316, 0.2813, 0.705], ["O", 0.4026, 0.9051, 0.7984], ["O", 0.4774, 0.0889, 0.9472], ["O", 0.5386, 0.3337, 0.9547], ["O", 0.3182, 0.7136, 0.4973], ["Al", 0.2449, 0.6831, 0.7041], ["Al", 0.2017, 0.1008, 0.6265], ["O", 0.1179, 0.4412, 0.8031], ["O", 0.2644, 0.6413, 0.9094], ["Al", 0.5245, 0.6163, 0.8561], ["O", 0.032, 0.5752, 0.6047], ["O", 0.7414, 0.5346, 0.7718], ["O", 0.7762, 0.8602, 0.6548], ["O", 0.0831, 0.1825, 0.6526], ["Al", 0.3293, 0.3093, 0.76], ["O", 0.8725, 0.525, 0.6967], ["O", 0.1884, 0.0051, 0.8132], ["Al", 0.5959, 0.4636, 0.7757], ["O", 0.5174, 0.0944, 0.807], ["O", 0.0988, 0.0582, 0.7299], ["Al", 0.0244, 0.1572, 0.9071], ["Al", 0.1745, 0.6353, 0.5967], ["O", 0.4206, 0.7291, 0.8618], ["Al", 0.5864, 0.2211, 0.5337], ["O", 0.0064, 0.8508, 0.697], ["Al", 0.8447, 0.6201, 0.7409], ["O", 0.6351, 0.164, 0.8783], ["O", 0.8832, 0.179, 0.8781], ["O", 0.4404, 0.257, 0.8808], ["O", 0.8613, 0.9774, 0.9553], ["Al", 0.5126, 0.8075, 0.8991], ["O", 0.7266, 0.7865, 0.5598], ["O", 0.789, 0.0136, 0.7233], ["O", 0.1627, 0.1786, 0.883], ["O", 0.1835, 0.955, 0.6494], ["O", 0.0103, 0.4671, 0.5052], ["Al", 0.4837, 0.0956, 0.8912], ["O", 0.3606, 0.9125, 0.5877], ["O", 0.796, 0.6309, 0.6271], ["O", 0.8396, 0.9618, 0.576], ["Al", 0.777, 0.6744, 0.8972], ["Al", 0.4148, 0.1308, 0.6948], ["O", 0.6364, 0.6442, 0.4738], ["O", 0.4347, 0.5, 0.4907], ["O", 0.1134, 0.6255, 0.8468], ["O", 0.9195, 0.238, 0.5754], ["Al", 0.7037, 0.7222, 0.6576], ["O", 0.1344, 0.116, 0.9791], ["O", 0.4325, 0.2717, 0.7175], ["O", 0.582, 0.3209, 0.6316], ["O", 0.6172, 0.5733, 0.5724], ["Al", 0.947, 0.8926, 0.9201], ["O", 0.5918, 0.7776, 0.6252], ["Al", 0.8638, 0.3645, 0.6969], ["O", 0.3552, 0.0524, 0.7383], ["Al", 0.0608, 0.0411, 0.7864], ["O", 0.8104, 0.5609, 0.9408], ["Al", 0.8631, 0.8846, 0.7006], ["O", 0.1193, 0.635, 0.4593], ["O", 0.8415, 0.4799, 0.567], ["O", 0.6339, 0.6455, 0.9823], ["O", 0.6283, 0.702, 0.8848], ["O", 0.958, 0.238, 0.9503], ["O", 0.3439, 0.0595, 0.8658], ["O", 0.1475, 0.09, 0.5757], ["Al", 0.6218, 0.1989, 0.8218], ["Al", 0.3428, 0.0635, 0.8046], ["Al", 0.3079, 0.8209, 0.5395], ["O", 0.4847, 0.1641, 0.57], ["Al", 0.8648, 0.8456, 0.5341], ["O", 0.7272, 0.3538, 0.9041], ["O", 0.4015, 0.697, 0.5665], ["O", 0.318, 0.4551, 0.9639], ["Al", 0.3636, 0.5773, 0.5316], ["Al", 0.1124, 0.4735, 0.8603], ["O", 0.2403, 0.699, 0.6461], ["Al", 0.6095, 0.1601, 0.6159], ["Al", 0.757, 0.2001, 0.9127], ["Al", 0.8365, 0.1109, 0.5876], ["O", 0.2607, 0.9071, 0.9595], ["O", 0.2547, 0.8361, 0.7198], ["Al", 0.134, 0.9265, 0.7018], ["O", 0.4952, 0.5528, 0.6383], ["O", 0.0237, 0.1865, 0.8011], ["O", 0.4837, 0.4944, 0.8884], ["O", 0.6069, 0.1614, 0.4807], ["Al", 0.2048, 0.776, 0.9354], ["O", 0.3941, 0.4376, 0.7771], ["O", 0.8154, 0.8508, 0.4799], ["O", 0.7031, 0.1509, 0.9653], ["O", 0.1713, 0.6595, 0.9865], ["Al", 0.3326, 0.5016, 0.9117], ["Al", 0.5412, 0.9431, 0.8188], ["O", 0.8007, 0.7715, 0.7343], ["Al", 0.7902, 0.9939, 0.7818], ["O", 0.1088, 0.1176, 0.4798], ["Al", 0.0272, 0.2854, 0.6129], ["Al", 0.2496, 0.8452, 0.6196], ["O", 0.6687, 0.8915, 0.7905], ["O", 0.1835, 0.2937, 0.7391]]}, "structure_after_r2scan_melt": {"lattice_angstrom": [[11.361, 0.0, 0.0], [0.0, 11.361, 0.0], [0.0, 0.0, 31.164]], "sites_fractional": [["Ge", 0.0337, 0.0067, 0.4732], ["Ge", 0.2314, 0.2195, 0.4497], ["Ge", 0.0199, 0.5003, 0.4527], ["Ge", 0.2274, 0.7282, 0.4513], ["Ge", 0.5085, 0.0202, 0.4586], ["Ge", 0.7303, 0.2186, 0.4605], ["Ge", 0.5271, 0.5355, 0.4628], ["Ge", 0.7455, 0.7304, 0.4515], ["Ge", 0.125, 0.3659, 0.4081], ["Ge", 0.3793, 0.1195, 0.4061], ["Ge", 0.113, 0.8805, 0.4111], ["Ge", 0.3851, 0.6284, 0.4118], ["Ge", 0.6268, 0.3709, 0.4155], ["Ge", 0.8752, 0.1125, 0.4137], ["Ge", 0.619, 0.8724, 0.4135], ["Ge", 0.874, 0.6107, 0.408], ["Ge", 0.9913, 0.2425, 0.3664], ["Ge", 0.2495, 0.9915, 0.3646], ["Ge", 0.9982, 0.7462, 0.3655], ["Ge", 0.2507, 0.4972, 0.3669], ["Ge", 0.5014, 0.2541, 0.3645], ["Ge", 0.747, 0.9987, 0.3662], ["Ge", 0.4976, 0.7524, 0.3651], ["Ge", 0.746, 0.4916, 0.3655], ["Ge", 0.125, 0.125, 0.319], ["Ge", 0.375, 0.375, 0.319], ["Ge", 0.125, 0.625, 0.319], ["Ge", 0.375, 0.875, 0.319], ["Ge", 0.625, 0.125, 0.319], ["Ge", 0.875, 0.375, 0.319], ["Ge", 0.625, 0.625, 0.319], ["Ge", 0.875, 0.875, 0.319], ["Ge", 0.0, 0.0, 0.2734], ["Ge", 0.25, 0.25, 0.2734], ["Ge", 0.0, 0.5, 0.2734], ["Ge", 0.25, 0.75, 0.2734], ["Ge", 0.5, 0.0, 0.2734], ["Ge", 0.75, 0.25, 0.2734], ["Ge", 0.5, 0.5, 0.2734], ["Ge", 0.75, 0.75, 0.2734], ["Ge", 0.125, 0.375, 0.2278], ["Ge", 0.375, 0.125, 0.2278], ["Ge", 0.125, 0.875, 0.2278], ["Ge", 0.375, 0.625, 0.2278], ["Ge", 0.625, 0.375, 0.2278], ["Ge", 0.875, 0.125, 0.2278], ["Ge", 0.625, 0.875, 0.2278], ["Ge", 0.875, 0.625, 0.2278], ["Ge", 0.0, 0.25, 0.1823], ["Ge", 0.25, 0.0, 0.1823], ["Ge", 0.0, 0.75, 0.1823], ["Ge", 0.25, 0.5, 0.1823], ["Ge", 0.5, 0.25, 0.1823], ["Ge", 0.75, 0.0, 0.1823], ["Ge", 0.5, 0.75, 0.1823], ["Ge", 0.75, 0.5, 0.1823], ["Ge", 0.125, 0.125, 0.1367], ["Ge", 0.375, 0.375, 0.1367], ["Ge", 0.125, 0.625, 0.1367], ["Ge", 0.375, 0.875, 0.1367], ["Ge", 0.625, 0.125, 0.1367], ["Ge", 0.875, 0.375, 0.1367], ["Ge", 0.625, 0.625, 0.1367], ["Ge", 0.875, 0.875, 0.1367], ["Ge", 0.0001, 0.9976, 0.0898], ["Ge", 0.2487, 0.2504, 0.0906], ["Ge", 0.9934, 0.5038, 0.089], ["Ge", 0.2521, 0.7546, 0.0909], ["Ge", 0.4931, 0.0073, 0.0886], ["Ge", 0.7579, 0.2502, 0.0883], ["Ge", 0.5067, 0.4917, 0.0908], ["Ge", 0.7446, 0.7612, 0.0891], ["Ge", 0.1146, 0.3711, 0.0452], ["Ge", 0.3942, 0.1651, 0.0435], ["Ge", 0.1433, 0.8902, 0.0436], ["Ge", 0.3854, 0.621, 0.0507], ["Ge", 0.6412, 0.3872, 0.0399], ["Ge", 0.8702, 0.1135, 0.0416], ["Ge", 0.6184, 0.8801, 0.0413], ["Ge", 0.8838, 0.6504, 0.0435], ["Ge", 0.0082, 0.2295, 0.9974], ["Ge", 0.2499, 0.048, 0.0013], ["Ge", 0.0503, 0.7403, 0.998], ["Ge", 0.2421, 0.5111, 0.0077], ["Ge", 0.6035, 0.2655, 0.9757], ["Ge", 0.7287, 0.0159, 0.9921], ["Ge", 0.5175, 0.7252, 0.9991], ["Ge", 0.7581, 0.5408, 0.9934], ["O", 0.7263, 0.1894, 0.7935], ["O", 0.1129, 0.4691, 0.7359], ["O", 0.32, 0.6309, 0.5929], ["O", 0.7341, 0.0378, 0.6851], ["O", 0.9765, 0.8768, 0.6562], ["O", 0.0137, 0.7882, 0.947], ["Al", 0.7148, 0.71, 0.6201], ["Al", 0.2464, 0.7716, 0.8564], ["Al", 0.1567, 0.4963, 0.8838], ["Al", 0.9641, 0.564, 0.6447], ["O", 0.2595, 0.218, 0.6514], ["O", 0.7631, 0.7954, 0.5671], ["O", 0.5421, 0.5379, 0.8097], ["Al", 0.1994, 0.5142, 0.5963], ["Al", 0.4656, 0.4575, 0.7631], ["O", 0.6264, 0.4008, 0.5712], ["Al", 0.3377, 0.3463, 0.9191], ["O", 0.9934, 0.4542, 0.5047], ["Al", 0.3927, 0.7837, 0.7115], ["Al", 0.0904, 0.8027, 0.6886], ["Al", 0.4659, 0.9693, 0.5648], ["Al", 0.7211, 0.9371, 0.5887], ["Al", 0.8876, 0.8692, 0.7527], ["O", 0.606, 0.3309, 0.8511], ["Al", 0.3112, 0.6629, 0.776], ["O", 0.2326, 0.4683, 0.65], ["O", 0.0742, 0.8086, 0.8573], ["Al", 0.9392, 0.488, 0.8363], ["O", 0.5759, 0.0709, 0.7357], ["O", 0.1973, 0.7358, 0.8023], ["O", 0.3869, 0.694, 0.8335], ["O", 0.0368, 0.8258, 0.7421], ["O", 0.5017, 0.3272, 0.9346], ["Al", 0.4638, 0.0065, 0.7705], ["O", 0.405, 0.8424, 0.5828], ["Al", 0.0423, 0.746, 0.7972], ["Al", 0.854, 0.3151, 0.6715], ["O", 0.7057, 0.3897, 0.6593], ["O", 0.4656, 0.273, 0.6318], ["Al", 0.7745, 0.3535, 0.5571], ["O", 0.8009, 0.5581, 0.7354], ["O", 0.9887, 0.9024, 0.5545], ["Al", 0.384, 0.1413, 0.6276], ["O", 0.6973, 0.5072, 0.9107], ["Al", 0.1841, 0.5532, 0.6967], ["O", 0.4543, 0.6952, 0.7556], ["Al", 0.0487, 0.9236, 0.6077], ["O", 0.015, 0.5814, 0.8825], ["O", 0.4716, 0.032, 0.649], ["O", 0.2723, 0.2035, 0.5036], ["O", 0.1321, 0.0663, 0.7091], ["O", 0.4734, 0.5496, 0.519], ["Al", 0.9276, 0.1467, 0.6117], ["Al", 0.5293, 0.7342, 0.8072], ["Al", 0.5803, 0.9887, 0.6836], ["O", 0.8332, 0.8179, 0.4829], ["O", 0.6308, 0.7284, 0.8586], ["O", 0.1204, 0.1375, 0.8687], ["O", 0.3634, 0.3769, 0.7178], ["O", 0.8438, 0.0167, 0.6108], ["Al", 0.6993, 0.5134, 0.6951], ["Al", 0.6419, 0.5509, 0.5462], ["O", 0.0427, 0.5239, 0.5963], ["O", 0.9742, 0.2155, 0.6607], ["O", 0.6707, 0.7116, 0.7756], ["O", 0.547, 0.853, 0.7088], ["O", 0.1043, 0.4391, 0.8345], ["O", 0.8023, 0.8228, 0.7101], ["O", 0.6429, 0.6581, 0.9673], ["O", 0.222, 0.853, 0.6675], ["O", 0.4252, 0.9873, 0.5058], ["Al", 0.6625, 0.7539, 0.7189], ["Al", 0.1207, 0.1506, 0.6639], ["O", 0.0675, 0.6446, 0.675], ["O", 0.1415, 0.0237, 0.7995], ["Al", 0.565, 0.9854, 0.85], ["O", 0.8457, 0.6368, 0.628], ["O", 0.481, 0.5837, 0.8992], ["O", 0.0726, 0.0765, 0.6128], ["O", 0.8113, 0.2444, 0.7221], ["Al", 0.1754, 0.4339, 0.7861], ["O", 0.3207, 0.5062, 0.7877], ["O", 0.203, 0.2774, 0.7835], ["Al", 0.9503, 0.5115, 0.7435], ["O", 0.4914, 0.9928, 0.8978], ["O", 0.7235, 0.9913, 0.853], ["Al", 0.1405, 0.2149, 0.9185], ["Al", 0.464, 0.6264, 0.6232], ["O", 0.343, 0.1096, 0.7549], ["Al", 0.3275, 0.5974, 0.5351], ["O", 0.9128, 0.4029, 0.7832], ["Al", 0.8428, 0.0614, 0.8202], ["O", 0.9775, 0.254, 0.9425], ["O", 0.9526, 0.1746, 0.8037], ["O", 0.5103, 0.1014, 0.8178], ["O", 0.6073, 0.1112, 0.9804], ["Al", 0.4249, 0.5386, 0.8475], ["O", 0.4052, 0.7305, 0.6578], ["O", 0.6046, 0.4778, 0.7386], ["O", 0.8415, 0.7709, 0.8856], ["O", 0.4706, 0.4813, 0.6425], ["O", 0.8475, 0.2754, 0.5978], ["Al", 0.223, 0.0105, 0.7484], ["O", 0.1636, 0.8261, 0.5908], ["O", 0.6505, 0.6505, 0.6751], ["O", 0.6097, 0.0078, 0.5654], ["Al", 0.6293, 0.3737, 0.9013], ["Al", 0.577, 0.3754, 0.6248], ["O", 0.6549, 0.6184, 0.4863], ["O", 0.5959, 0.6399, 0.5909], ["O", 0.2372, 0.6442, 0.8946], ["O", 0.3506, 0.081, 0.5763], ["Al", 0.8256, 0.9239, 0.664], ["O", 0.1349, 0.1426, 0.9753], ["O", 0.3398, 0.9011, 0.7459], ["O", 0.7951, 0.5693, 0.8257], ["O", 0.8038, 0.5122, 0.5493], ["Al", 0.9904, 0.7264, 0.8973], ["O", 0.0032, 0.6955, 0.5323], ["Al", 0.7766, 0.7225, 0.834], ["O", 0.6964, 0.8615, 0.6378], ["Al", 0.8257, 0.9289, 0.8925], ["O", 0.1469, 0.6201, 0.9848], ["Al", 0.8556, 0.2678, 0.7758], ["O", 0.1294, 0.6102, 0.4487], ["O", 0.93, 0.4504, 0.6816], ["O", 0.332, 0.483, 0.96], ["O", 0.8721, 0.4659, 0.9688], ["O", 0.3046, 0.1889, 0.9173], ["O", 0.7241, 0.2874, 0.9368], ["O", 0.1125, 0.1219, 0.4456], ["Al", 0.8657, 0.3625, 0.9249], ["Al", 0.7295, 0.1071, 0.7364], ["Al", 0.1256, 0.813, 0.5367], ["O", 0.2605, 0.6652, 0.7213], ["Al", 0.8854, 0.8015, 0.535], ["O", 0.1711, 0.3707, 0.9204], ["O", 0.2487, 0.7222, 0.5102], ["O", 0.4109, 0.7381, 0.9583], ["Al", 0.3552, 0.3656, 0.6606], ["Al", 0.1074, 0.9755, 0.8546], ["O", 0.4677, 0.3097, 0.7826], ["Al", 0.2868, 0.0626, 0.5235], ["Al", 0.3469, 0.0252, 0.9087], ["Al", 0.9607, 0.5496, 0.5463], ["O", 0.2543, 0.9295, 0.8728], ["O", 0.5224, 0.8912, 0.8061], ["Al", 0.1084, 0.1752, 0.8124], ["O", 0.2367, 0.4779, 0.5447], ["O", 0.8308, 0.009, 0.7648], ["O", 0.3319, 0.4342, 0.8716], ["O", 0.609, 0.1288, 0.477], ["Al", 0.3564, 0.6163, 0.9305], ["O", 0.9997, 0.6013, 0.7873], ["O", 0.1744, 0.9553, 0.5099], ["O", 0.2976, 0.9697, 0.9578], ["O", 0.79, 0.9688, 0.9439], ["Al", 0.5787, 0.2347, 0.8118], ["Al", 0.3424, 0.2599, 0.7557], ["O", 0.9405, 0.998, 0.8614], ["Al", 0.6235, 0.6389, 0.907], ["O", 0.7775, 0.2848, 0.5079], ["Al", 0.6916, 0.5504, 0.7816], ["Al", 0.3007, 0.8042, 0.6212], ["O", 0.8861, 0.7999, 0.8028], ["O", 0.8885, 0.3767, 0.8715]]}, "structure_after_r2scan": {"lattice_angstrom": [[11.361, 0.0, 0.0], [0.0, 11.361, 0.0], [0.0, 0.0, 31.164]], "sites_fractional": [["Ge", 0.038, 0.0258, 0.488], ["Ge", 0.2321, 0.2223, 0.4522], ["Ge", 0.0226, 0.4986, 0.4515], ["Ge", 0.223, 0.7288, 0.453], ["Ge", 0.5124, 0.0226, 0.4587], ["Ge", 0.7274, 0.2269, 0.4583], ["Ge", 0.5188, 0.5346, 0.4658], ["Ge", 0.7398, 0.7188, 0.4596], ["Ge", 0.1322, 0.3684, 0.4069], ["Ge", 0.3752, 0.1182, 0.4082], ["Ge", 0.0992, 0.8859, 0.4163], ["Ge", 0.3855, 0.6351, 0.4111], ["Ge", 0.6182, 0.375, 0.4142], ["Ge", 0.8765, 0.1198, 0.4122], ["Ge", 0.6225, 0.8683, 0.4172], ["Ge", 0.8734, 0.6122, 0.4112], ["Ge", 0.9973, 0.2457, 0.3649], ["Ge", 0.2427, 0.9905, 0.3666], ["Ge", 0.9974, 0.7485, 0.3668], ["Ge", 0.2573, 0.502, 0.3658], ["Ge", 0.4975, 0.2501, 0.3654], ["Ge", 0.7495, 0.9961, 0.3678], ["Ge", 0.5044, 0.7563, 0.3648], ["Ge", 0.7454, 0.4943, 0.3657], ["Ge", 0.125, 0.125, 0.319], ["Ge", 0.375, 0.375, 0.319], ["Ge", 0.125, 0.625, 0.319], ["Ge", 0.375, 0.875, 0.319], ["Ge", 0.625, 0.125, 0.319], ["Ge", 0.875, 0.375, 0.319], ["Ge", 0.625, 0.625, 0.319], ["Ge", 0.875, 0.875, 0.319], ["Ge", 0.0, 0.0, 0.2734], ["Ge", 0.25, 0.25, 0.2734], ["Ge", 0.0, 0.5, 0.2734], ["Ge", 0.25, 0.75, 0.2734], ["Ge", 0.5, 0.0, 0.2734], ["Ge", 0.75, 0.25, 0.2734], ["Ge", 0.5, 0.5, 0.2734], ["Ge", 0.75, 0.75, 0.2734], ["Ge", 0.125, 0.375, 0.2278], ["Ge", 0.375, 0.125, 0.2278], ["Ge", 0.125, 0.875, 0.2278], ["Ge", 0.375, 0.625, 0.2278], ["Ge", 0.625, 0.375, 0.2278], ["Ge", 0.875, 0.125, 0.2278], ["Ge", 0.625, 0.875, 0.2278], ["Ge", 0.875, 0.625, 0.2278], ["Ge", 0.0, 0.25, 0.1823], ["Ge", 0.25, 0.0, 0.1823], ["Ge", 0.0, 0.75, 0.1823], ["Ge", 0.25, 0.5, 0.1823], ["Ge", 0.5, 0.25, 0.1823], ["Ge", 0.75, 0.0, 0.1823], ["Ge", 0.5, 0.75, 0.1823], ["Ge", 0.75, 0.5, 0.1823], ["Ge", 0.125, 0.125, 0.1367], ["Ge", 0.375, 0.375, 0.1367], ["Ge", 0.125, 0.625, 0.1367], ["Ge", 0.375, 0.875, 0.1367], ["Ge", 0.625, 0.125, 0.1367], ["Ge", 0.875, 0.375, 0.1367], ["Ge", 0.625, 0.625, 0.1367], ["Ge", 0.875, 0.875, 0.1367], ["Ge", 0.0007, 0.9958, 0.0905], ["Ge", 0.2516, 0.2494, 0.0913], ["Ge", 0.9928, 0.5038, 0.0882], ["Ge", 0.2553, 0.7508, 0.0921], ["Ge", 0.4917, 0.0112, 0.09], ["Ge", 0.7546, 0.2503, 0.0892], ["Ge", 0.5062, 0.4929, 0.0906], ["Ge", 0.7458, 0.7547, 0.0881], ["Ge", 0.1209, 0.3705, 0.0458], ["Ge", 0.3996, 0.163, 0.0428], ["Ge", 0.1413, 0.8849, 0.046], ["Ge", 0.389, 0.6278, 0.049], ["Ge", 0.644, 0.3852, 0.0405], ["Ge", 0.8721, 0.116, 0.0433], ["Ge", 0.6132, 0.8837, 0.0441], ["Ge", 0.8806, 0.6444, 0.0392], ["Ge", 0.0173, 0.2244, 0.0001], ["Ge", 0.2555, 0.0379, 0.0069], ["Ge", 0.0502, 0.7362, 0.0001], ["Ge", 0.2453, 0.5137, 0.0095], ["Ge", 0.5963, 0.2533, 0.9805], ["Ge", 0.7302, 0.0092, 0.9962], ["Ge", 0.5017, 0.7515, 0.9955], ["Ge", 0.7728, 0.5097, 0.989], ["O", 0.7319, 0.1903, 0.8047], ["O", 0.1248, 0.4702, 0.7435], ["O", 0.3356, 0.6062, 0.5915], ["O", 0.7379, 0.0469, 0.6902], ["O", 0.981, 0.8752, 0.6616], ["O", 0.0197, 0.7889, 0.9491], ["Al", 0.7157, 0.7065, 0.6315], ["Al", 0.2495, 0.764, 0.8608], ["Al", 0.1565, 0.4886, 0.8893], ["Al", 0.9643, 0.5569, 0.6546], ["O", 0.2694, 0.2258, 0.6533], ["O", 0.7917, 0.7721, 0.5803], ["O", 0.5506, 0.5416, 0.8109], ["Al", 0.2015, 0.5237, 0.6053], ["Al", 0.4849, 0.4564, 0.7644], ["O", 0.6551, 0.4093, 0.5761], ["Al", 0.3428, 0.3381, 0.9226], ["O", 0.9951, 0.4439, 0.5023], ["Al", 0.3903, 0.7881, 0.7152], ["Al", 0.0925, 0.8028, 0.6953], ["Al", 0.478, 0.9664, 0.5652], ["Al", 0.7382, 0.9216, 0.5913], ["Al", 0.8871, 0.8686, 0.7597], ["O", 0.6037, 0.3467, 0.8601], ["Al", 0.3214, 0.664, 0.7817], ["O", 0.2444, 0.4739, 0.6572], ["O", 0.0788, 0.803, 0.8606], ["Al", 0.9411, 0.4877, 0.8422], ["O", 0.5815, 0.0727, 0.7434], ["O", 0.2047, 0.7363, 0.8061], ["O", 0.3943, 0.691, 0.8384], ["O", 0.0373, 0.8275, 0.7484], ["O", 0.502, 0.3257, 0.9408], ["Al", 0.4678, 0.0077, 0.7777], ["O", 0.4059, 0.8501, 0.5873], ["Al", 0.0481, 0.746, 0.8025], ["Al", 0.8635, 0.3122, 0.6854], ["O", 0.7244, 0.3825, 0.6652], ["O", 0.4821, 0.2751, 0.6359], ["Al", 0.7993, 0.3585, 0.5531], ["O", 0.8175, 0.5707, 0.7397], ["O", 0.9943, 0.8936, 0.5588], ["Al", 0.3955, 0.1468, 0.6303], ["O", 0.7002, 0.5198, 0.9326], ["Al", 0.1907, 0.5557, 0.7035], ["O", 0.4609, 0.6991, 0.7592], ["Al", 0.0449, 0.9243, 0.6117], ["O", 0.0127, 0.5726, 0.8889], ["O", 0.4722, 0.0373, 0.6555], ["O", 0.277, 0.2097, 0.5059], ["O", 0.1439, 0.0758, 0.7128], ["O", 0.4243, 0.5248, 0.5099], ["Al", 0.9342, 0.1477, 0.6129], ["Al", 0.5363, 0.7335, 0.8121], ["Al", 0.5807, 0.0011, 0.6911], ["O", 0.8273, 0.7988, 0.4943], ["O", 0.6353, 0.7294, 0.8627], ["O", 0.1272, 0.1316, 0.8733], ["O", 0.3799, 0.3724, 0.7226], ["O", 0.8533, 0.0116, 0.6149], ["Al", 0.724, 0.5278, 0.6957], ["Al", 0.6843, 0.5589, 0.5552], ["O", 0.043, 0.5272, 0.6073], ["O", 0.9727, 0.2169, 0.6629], ["O", 0.677, 0.7183, 0.7811], ["O", 0.5441, 0.8622, 0.7121], ["O", 0.1063, 0.4312, 0.8399], ["O", 0.7986, 0.8321, 0.7163], ["O", 0.626, 0.7192, 0.9636], ["O", 0.2302, 0.8557, 0.6775], ["O", 0.4304, 0.9922, 0.5079], ["Al", 0.6558, 0.7627, 0.7254], ["Al", 0.128, 0.1535, 0.6664], ["O", 0.0702, 0.6455, 0.6828], ["O", 0.1467, 0.0227, 0.803], ["Al", 0.572, 0.982, 0.8562], ["O", 0.8217, 0.6016, 0.6479], ["O", 0.4937, 0.5708, 0.9023], ["O", 0.0802, 0.0764, 0.617], ["O", 0.8195, 0.2404, 0.7331], ["Al", 0.188, 0.4307, 0.7935], ["O", 0.3319, 0.5046, 0.7928], ["O", 0.2138, 0.2754, 0.7903], ["Al", 0.9624, 0.5116, 0.7509], ["O", 0.494, 0.9775, 0.9023], ["O", 0.7307, 0.9905, 0.86], ["Al", 0.1465, 0.2043, 0.9233], ["Al", 0.4663, 0.624, 0.6255], ["O", 0.3534, 0.1107, 0.7608], ["Al", 0.3048, 0.5925, 0.5344], ["O", 0.914, 0.407, 0.789], ["Al", 0.849, 0.0622, 0.8281], ["O", 0.9852, 0.2281, 0.943], ["O", 0.9597, 0.1756, 0.8114], ["O", 0.5159, 0.1027, 0.8261], ["O", 0.607, 0.1, 0.9808], ["Al", 0.4334, 0.5293, 0.8497], ["O", 0.4052, 0.7291, 0.6598], ["O", 0.6243, 0.479, 0.74], ["O", 0.8469, 0.77, 0.8901], ["O", 0.486, 0.4817, 0.6472], ["O", 0.8758, 0.2603, 0.584], ["Al", 0.2304, 0.0131, 0.7528], ["O", 0.1706, 0.8282, 0.5989], ["O", 0.6417, 0.6592, 0.6828], ["O", 0.6266, 0.9813, 0.5639], ["Al", 0.6285, 0.3868, 0.911], ["Al", 0.5975, 0.3795, 0.6287], ["O", 0.6476, 0.6072, 0.4971], ["O", 0.6054, 0.6393, 0.5961], ["O", 0.2387, 0.6327, 0.896], ["O", 0.3725, 0.0871, 0.5781], ["Al", 0.8259, 0.9281, 0.6696], ["O", 0.1436, 0.1358, 0.9803], ["O", 0.3438, 0.9036, 0.7527], ["O", 0.7968, 0.57, 0.8312], ["O", 0.8377, 0.5179, 0.554], ["Al", 0.9947, 0.7215, 0.9005], ["O", 0.0282, 0.6892, 0.5368], ["Al", 0.7814, 0.7236, 0.839], ["O", 0.7023, 0.8613, 0.6425], ["Al", 0.8321, 0.9261, 0.8985], ["O", 0.1433, 0.6146, 0.9865], ["Al", 0.859, 0.2708, 0.7879], ["O", 0.1453, 0.596, 0.458], ["O", 0.9463, 0.4424, 0.6932], ["O", 0.3328, 0.4778, 0.9622], ["O", 0.8928, 0.4226, 0.9736], ["O", 0.3114, 0.1783, 0.92], ["O", 0.7212, 0.2862, 0.9408], ["O", 0.1049, 0.1312, 0.4522], ["Al", 0.8738, 0.3315, 0.9278], ["Al", 0.735, 0.1069, 0.7446], ["Al", 0.141, 0.8196, 0.5428], ["O", 0.2693, 0.6675, 0.727], ["Al", 0.9023, 0.7773, 0.5417], ["O", 0.1754, 0.359, 0.9233], ["O", 0.2545, 0.7333, 0.5128], ["O", 0.3877, 0.7361, 0.958], ["Al", 0.3704, 0.3687, 0.6654], ["Al", 0.1106, 0.9713, 0.8592], ["O", 0.4848, 0.3118, 0.7878], ["Al", 0.3003, 0.0718, 0.5276], ["Al", 0.352, 0.0162, 0.9134], ["Al", 0.0155, 0.5344, 0.5477], ["O", 0.2574, 0.9208, 0.8776], ["O", 0.5282, 0.8915, 0.8116], ["Al", 0.115, 0.1737, 0.8184], ["O", 0.1826, 0.5052, 0.5493], ["O", 0.8325, 0.0082, 0.7735], ["O", 0.3383, 0.4283, 0.8753], ["O", 0.6179, 0.1263, 0.4765], ["Al", 0.3607, 0.607, 0.9309], ["O", 0.0083, 0.6004, 0.7957], ["O", 0.1826, 0.9682, 0.5193], ["O", 0.3075, 0.9634, 0.9632], ["O", 0.8038, 0.9653, 0.9504], ["Al", 0.5843, 0.2393, 0.8228], ["Al", 0.3549, 0.2595, 0.7634], ["O", 0.9478, 0.9919, 0.8669], ["Al", 0.6237, 0.6532, 0.9131], ["O", 0.7667, 0.3078, 0.5025], ["Al", 0.7051, 0.557, 0.7838], ["Al", 0.308, 0.8237, 0.6288], ["O", 0.8914, 0.7978, 0.8084], ["O", 0.8824, 0.3719, 0.8754]]}, "definitions": "The barrier for holes is the channel's valence edge less the insulator's, and that for electrons is the insulator's conduction edge less the channel's. By our own rule, the glass's valence edge passes over one filled level for every 20 anions, which in oxides usually puts it 0.2 to 0.7 eV under the highest, and with nitrogen can put it further. Its conduction edge passes over up to as many empty levels that are spread over fewer than ten atoms.", "run_times": ["r²SCAN and HSE06 on the channel's crystal in our DFT code (8 atoms): 44 s on 16 vCPUs (Intel Xeon).", "melt, quench and vibrations of the glass with PET-MAD, 6 runs (125 atoms): 1,840 to 2,189 s each on 4 vCPUs (Intel Xeon).", "r²SCAN relaxation of the glass in our DFT code, 6 runs (125 atoms): 111 to 282 s each on 16 vCPUs (AMD EPYC, Intel Xeon).", "levels of the glass in our DFT code, once with HSE06 and twice with dielectric-dependent PBE0, 6 runs (125 atoms): 141 to 354 s each on 16 vCPUs (AMD EPYC, Intel Xeon).", "melt and quench of the insulator on the channel with PET-MAD, 10 runs (254 atoms): 666 to 2,299 s each on 16 vCPUs (AMD EPYC, Intel Xeon).", "r²SCAN dynamics of the stack in our DFT code, 390 runs (254 atoms): 578 to 5,169 s each on 16 vCPUs (AMD EPYC, Intel Xeon).", "r²SCAN relaxation of the stack in our DFT code, 20 runs (254 atoms): 151 to 1,017 s each on 16 vCPUs (AMD EPYC, Intel Xeon)."]}